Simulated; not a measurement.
{"formula": "CsCeSnSe3", "space_group": "P2_1/m", "property": "magnetic ground state among collinear orders", "method": {"name": "r²SCAN+rVV10", "program": "dft", "known_error": "On compounds of Ce, Yb and the actinides in our tests, it told rightly whether a magnet has a net moment or is an antiferromagnet in 29 of 41, and gave moments to 30 of 43 that have no magnetic order. Its competing phases and elements may have used any of our builds. Put on one zero, their energies agreed within 0.13 meV per atom in nine of ten, but about one magnetic run in fifty ended in another state."}, "notes": ["The moments are spins alone, and a site's is that within a sphere whose radius is about 0.4 of its atom's shortest bond.", "The values with spin–orbit coupling rest on a further run, with no atom moved and the spins started along c. All the others leave it out. A small change in Ce's spin doesn't show that the coupling matters little.", "r²SCAN leaves the 4f electron of trivalent Ce at the Fermi level, which can make an insulator a metal. A partly filled 4f shell has several states in r²SCAN, and a calculation can end in one that is up to 0.1 eV per atom above the lowest.", "Beside the open 4f shell of trivalent Ce, Eu or Yb, the gap in r²SCAN+rVV10 usually opens at the 4f levels, and was 4 to 8 times too narrow in our tests on five oxides.", "The moment on Ce is the spin alone, without the orbital moment, which opposes the spin and is usually larger."], "caution": "Some of these results are doubtful; see the notes after them.", "structure": {"cell": {"a": 9.198, "b": 4.28, "c": 11.687, "beta": 108.77}, "sites": [["Cs", "2e", 0.2361, 0.25, 0.2738], ["Ce", "2e", 0.6436, 0.25, 0.1534], ["Sn", "2e", 0.1356, 0.25, 0.5605], ["Se", "2e", 0.1123, 0.25, 0.7792], ["Se", "2e", 0.5888, 0.25, 0.8923], ["Se", "2e", 0.6635, 0.25, 0.4166]], "relaxed_in": "r²SCAN+rVV10", "starting_structure": "a calculated one from the Alexandria database"}, "values": {"magnetic_order": "ferromagnetic", "kind_of_order_is_decided_in_this_method": false, "net_moment_μB_per_formula_unit": 1.0, "magnetisation_T": 0.054, "site_moments_μB": {"Ce": 1.01}, "with_spin_orbit": {"sizes_of_spin_moments_μB": {"Ce": 0.99}, "net_spin_moment_μB_per_formula_unit": 0.99}, "without_it_on_the_same_k_points": {"sizes_of_spin_moments_μB": {"Ce": 1.01}, "net_spin_moment_μB_per_formula_unit": 1.0}, "list_of_orders": [{"order": "spins opposed in 3/4 of the Ce–Ce pairs at 4.28 Å, half at 8.69 Å and half at 8.89 Å", "energy_meV_per_magnetic_atom": -0.4}, {"order": "spins opposed in half of the Ce–Ce pairs at 4.28 Å, none at 8.69 Å and all at 8.89 Å", "energy_meV_per_magnetic_atom": -0.2}, {"order": "spins opposed in half of the Ce–Ce pairs at 4.28 Å, all at 8.69 Å and all at 8.89 Å", "energy_meV_per_magnetic_atom": -0.2}, {"order": "spins opposed in none of the Ce–Ce pairs at 4.28 Å, none at 8.69 Å and all at 8.89 Å", "energy_meV_per_magnetic_atom": -0.1}, {"order": "parallel spins", "energy_meV_per_magnetic_atom": 0}]}, "ground_state": {"method": "r²SCAN+rVV10", "program": "dft", "energy_above_hull_meV_per_atom": 23}, "notes_on_the_results": {"notes": ["By their coarse meshes of k-points, the list's energies can be several meV off.", "The lowest orders that were compared lie within 1 meV per magnetic atom of each other, so in this method the crystal would order only below about 10 K, if at all, unless other pairs of spins couple more strongly.", "The magnetic order is undecided, since the lowest states are too close to rank with confidence. One of them has opposed spins and no net moment, and the values are for another.", "No state is clearly lower than this one, of those found from 11 collinear starts. The list's distances and energies, per Ce, are from rougher runs with fewer k-points, on the structure relaxed from parallel spins. With the full k-points, and relaxed only where that promised a gain, the best other state lies 0.2 meV per Ce lower. That is so slight that parallel spins are shown by convention. The list leaves out further states, from 0.0 up."]}}